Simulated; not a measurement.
{"formula": "ZrZn2", "space_group": "Fd-3m", "property": "relaxed structure and ground state", "method": {"name": "rev-vdW-DF2", "program": "VASP 6.6.1", "in_general": "The crystal is relaxed with density functional theory in VASP, a plane-wave PAW code, using rev-vdW-DF2, a nonlocal van der Waals functional, with spin. DFT starts from a learned potential's guess (PET-MAD or PET-OMat) where that lies near the starting structure, and from the starting structure too where the guess goes far. A few collinear magnetic orders are tried wherever a moment survives, and the relaxation keeps the starting symmetry unless such an order lowers it. All this is at 0 K, for perfectly ordered crystals, without zero-point energy, spin–orbit coupling or a Hubbard U. VASP gives the energies, forces and stresses, and our own optimiser moves the atoms and the cell, with the stress corrected for the finite cutoff."}, "structure": {"origin_choice": 2, "cell": {"a": 7.345}, "sites": [["Zr", "8a", 0.125, 0.125, 0.125], ["Zn", "16d", 0.5, 0.5, 0.5]], "relaxed_in": "rev-vdW-DF2", "starting_structure": "a measured one from the Crystallography Open Database", "before_relaxation": {"space_group": "Fd-3m", "origin_choice": 2, "cell": {"a": 7.397}, "sites": [["Zr", "8a", 0.125, 0.125, 0.125], ["Zn", "16d", 0.5, 0.5, 0.5]]}}, "values": {"volume_Å3_per_atom": 16.51, "density_g_per_cm3": 7.44, "formation_energy_eV_per_atom": -0.309, "band_gap_eV": 0.0, "magnetic_order": "ferromagnetic", "net_spin_moment_μB_per_formula_unit": 0.82, "largest_atomic_spin_moment_μB": 0.49}, "measured": ["Measured at an unlisted temperature: a = 7.397 Å (Schreurs et al., Materials Research Bulletin 24, 1141, 1989; COD 1540924). The relaxed volume is 2.1% smaller."], "notes_on_the_results": {"notes": ["Relaxed ZrZn₂: space group Fd-3m, 6 atoms in the primitive cell, 16.51 Å³ per atom, 7.44 g/cm³", "Neighbours: Zr has 12 Zn at 3.05 Å and 4 Zr at 3.18 Å. Zn has 6 Zn at 2.60 Å and 6 Zr at 3.05 Å [icosahedron].", "Formation energy: −0.309 eV per atom, from hcp Zr (space group P6_3/mmc) and hcp Zn (space group P6_3/mmc).", "Magnetism: ferromagnetic, with a net moment of 0.82 μB per formula unit (μ₀M = 0.193 T). The moments within atomic spheres, whose radii are about 0.4 of each atom's shortest bond and so grow with it, are Zr 0.49 μB.", "This is the lowest state found from seven collinear starts. On the structure relaxed from parallel spins, rougher runs with fewer k-points give the states these energies in meV per Zr, by the share of Zr–Zr pairs that are opposed: parallel, 0; 1/4 at 3.18 Å and 7/12 at 6.09 Å (0.3 μB on Zr), +18.2; 1/4 at 3.18 Å and 3/4 at 6.09 Å (0.3 μB on Zr), +21; no moments, +30. With each relaxed and with the full k-points, the best other state of short period lies 22 meV per Zr higher. An order that turns over less often, as with two layers up and two down, or unevenly, as with one spin in four, lies closer to parallel spins, at +18.2 meV per Zr in the rougher runs, but isn't counted as the best other state.", "Band gap (rev-vdW-DF2): none, so it is a metal. The density of states at the Fermi level, averaged over about 0.1 eV, is 0.69 per eV per atom. Its spin polarisation is 50%, in favour of the minority spin."]}, "run_times": {"this_calculation": ["VASP, rev-vdW-DF2 single point, 10 runs: from 21 s (6 atoms, 6×6×6 k-mesh, spin-polarised, light settings) to 11 min (12 atoms, 256 k-points, spin-polarised) on 16 vCPUs, summing to 22 min.", "VASP, rev-vdW-DF2 single point (24 atoms, 108 k-points, spin-polarised, light settings): 5.9 min on 32 vCPUs (AMD EPYC).", "The learned potential PET-OMat, finite-difference Hessian to precondition DFT's relaxation, 2 runs: 12 s (6 atoms) and 12 s (12 atoms) on 4 vCPUs (AMD EPYC).", "VASP, rev-vdW-DF2 relaxation, 2 runs (spin-polarised, 3 steps): 2.1 min (6 atoms, 6×6×6 k-mesh) and 26 min (12 atoms, 256 k-points) on 16 vCPUs.", "VASP, rev-vdW-DF2 single point with band energies (6 atoms, 8×8×8 k-mesh, bands at 51 k-points, spin-polarised): 2.1 min on 16 vCPUs (AMD EPYC).", "Together these used 17 vCPU-hours."]}}